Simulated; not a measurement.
{"property": "migration barrier, by several methods", "host": "Si3N4", "host_structure": "β-phase", "defect": "interstitial In", "charge": 1, "unpaired_electrons": 0, "definition": "The highest point of the lowest path that was found on which the guest can travel without end in at least one direction, counted from the defect's lowest form (a form is a relaxed local minimum), at a fixed charge and spin. As for diffusion in equilibrium, the path needn't pass through that form, though a guest that starts there has to get out of it first. The guest may take a host atom's site while that atom stays beside it (within 3.3 Å for the lowest form, unless the path has a lower one, and about 4.3 Å on the way, or 0.3 Å more in the larger cell). It leaves out the energy to form the defect, and any trapping at others. That path is r²SCAN's, for travel along [0 0 1]. A rough first look in r²SCAN tried the charges +3 and +1. This one was taken as the lowest of those over part of the gap. It needn't be the stable one at a given Fermi level.", "in_every_method": "The structures are r²SCAN's, in fixed supercells on the host's r²SCAN lattice, and the other methods' values are at those. A method shares the doubts of those that it builds on. There is no zero-point, thermal or spin–orbit term, and the two functionals have no added dispersion term. The values are for supercells with no spin polarisation, and a state with opposite moments on two parts of the defect can be lower. A charged cell has a uniform background, and no correction, which would nearly cancel in a barrier.", "check_against_measurements": "Only the two functionals were set against measurements of anything like this defect. The search can miss a lower form or path, which no later method would mend, and a measured barrier can include trapping or be along a harder direction.", "methods": [{"method": "r²SCAN", "program": "dft", "how": "Plane-wave PAW DFT, on the host's r²SCAN lattice, with the supercell fixed and all atoms free. Forms were relaxed from many starts and joined by climbing-image elastic bands, in r²SCAN at 420 eV, in 126 sites with one mean-value k-point. The search then went on from its low forms and hops in 280 sites with the Γ point. In all it took 65 relaxations and 46 bands in r²SCAN. r²SCAN's barrier is from single points on the deciding structures, at 520 eV with one mean-value k-point. Those runs were made earlier, and aren't among the times below.", "known_error": "It missed 10 loosely measured barriers of interstitials, most in nitrides, by 0.43 eV on average (at worst 1.15 too low).", "barrier_eV": 0.05}, {"method": "HSE06", "program": "dft", "how": "r²SCAN's value, plus the change from r²SCAN to HSE06 in self-consistent single points, in 126 sites at 520 eV with one mean-value k-point.", "known_error": "With its own structures it did about as well as r²SCAN on those.", "barrier_eV": 0.05}, {"method": "RPA+ on r²SCAN's orbitals", "program": "dft", "how": "r²SCAN's value, plus the change from r²SCAN to exact exchange with random-phase correlation and a local short-range correction, evaluated once on r²SCAN's orbitals. That is for the whole cell of 126 sites at 500 eV, without the cores' correlation, at the one k-point (½, ½, 0).", "known_error": "It wasn't checked on this sort of defect, and was no nearer than r²SCAN to other guests' measured barriers. Another k-point moved its change by up to 0.24 eV in a test with a small gap, and by 0.03 or less in four others.", "barrier_eV": 0.04, "each_run_with_its_scf": ["29.0 minutes on 32 vCPUs, with 25 GiB", "29.5 minutes on 32 vCPUs, with 25 GiB"]}, {"method": "RPA+ on HSE06's orbitals", "program": "dft", "how": "HSE06's value, plus the change from HSE06 to exact exchange with random-phase correlation and a local short-range correction, evaluated once on HSE06's orbitals. That is for the whole cell of 126 sites at 500 eV, without the cores' correlation, at the one k-point (½, ½, 0).", "known_error": "It wasn't checked on this sort of defect, and was no nearer than r²SCAN to other guests' measured barriers. Other k-points moved its change by up to 0.05 eV in five hops in Si and Ge.", "barrier_eV": 0.04, "each_run_with_its_scf": ["29.1 minutes on 32 vCPUs, with 32 GiB", "28.0 minutes on 32 vCPUs, with 32 GiB"]}, {"method": "CCSD(T) embedded in RPA+", "program": "dft", "how": "The value in RPA+ on HSE06's orbitals, plus the change when coupled cluster with singles, doubles and perturbative triples replaces it for 84 electrons on and around 1 In, 9 N and 6 Si, in the same cell and at the same k-point. It keeps about 8 to 11 virtual natural orbitals for each occupied one, with an MP2 correction for more. The rest of the crystal stays in RPA+.", "known_error": "It wasn't checked on this sort of defect, and was no nearer than r²SCAN to other guests' measured barriers. A larger region or more virtual orbitals moved it by up to 0.03 eV in five simple closed-shell hops.", "barrier_eV": 0.04, "each_run_with_its_scf_and_rpa": ["136.9 minutes on 60 vCPUs, with 52 GiB", "116.9 minutes on 60 vCPUs, with 52 GiB"]}], "warnings_in_those_runs": {"correlation_precision": "With these settings, the correlated method runs partly below double precision."}, "structures": {"about": "r²SCAN's places in the smaller cell, in Å, of the atoms near the change, at the minimum and then at the saddle, where like atoms are paired by nearness. The saddle needn't lie beside the minimum, so the arrows needn't show a single hop, and an atom's periodic image may be nearer to the guest than the place that is shown. A star marks CCSD(T)'s region.", "unit_cell_ang": [[7.605, 0.0, 0.0], [-3.803, 6.587, 0.0], [0.0, 0.0, 2.906]], "supercell_ang": [[0.0, 0.0, 8.717], [0.0, 13.173, 0.0], [-11.408, -6.587, 0.0]], "atoms": ["In* 0.00 0.00 0.00 → 0.00 0.00 0.72", "N* 1.43 2.10 -0.01 → 1.41 2.07 0.00", "N* 1.11 -2.29 -0.01 → 1.09 -2.26 0.00", "N* -2.53 0.18 -0.01 → -2.50 0.19 0.00", "N* 2.42 -0.19 1.43 → 2.50 -0.18 1.44", "N* -1.05 2.19 1.43 → -1.09 2.26 1.44", "N* -1.38 -2.00 1.43 → -1.41 -2.07 1.44", "Si* -0.23 2.77 -0.01 → -0.23 2.77 -0.01", "Si* -2.29 -1.58 -0.01 → -2.28 -1.58 -0.01", "Si* 2.52 -1.19 -0.01 → 2.51 -1.18 -0.01", "N* 2.42 -0.19 -1.44 → 2.38 -0.20 -1.44", "N* -1.04 2.19 -1.44 → -1.02 2.16 -1.44", "N* -1.38 -2.00 -1.44 → -1.36 -1.96 -1.44", "Si* 2.25 1.57 1.45 → 2.28 1.58 1.45", "Si* 0.23 -2.73 1.45 → 0.23 -2.76 1.45", "Si* -2.48 1.17 1.45 → -2.51 1.18 1.45", "Si 2.25 1.57 -1.46 → 2.23 1.54 -1.46", "Si 0.23 -2.73 -1.46 → 0.22 -2.70 -1.46", "Si -2.48 1.17 -1.46 → -2.45 1.16 -1.46", "N 1.37 1.96 2.89 → 1.36 1.96 2.88", "N -2.39 0.20 2.89 → -2.38 0.20 2.88", "N 1.01 -2.17 2.89 → 1.02 -2.16 2.88"]}, "run_times": ["r²SCAN single point, in the DFT code, 2 runs (127 atoms): 12 to 14 s each on 16 vCPUs (AMD EPYC).", "HSE06 single point, in the DFT code, 2 runs (127 atoms): 43 to 51 s each on 16 vCPUs (AMD EPYC).", "RPA+ single point on r²SCAN's orbitals, in the DFT code, 2 runs (127 atoms): 1,741 to 1,770 s each on 32 vCPUs (AMD EPYC).", "RPA+ single point on HSE06's orbitals, in the DFT code, 2 runs (127 atoms): 1,682 to 1,748 s each on 32 vCPUs (AMD EPYC).", "CCSD(T) within RPA+ single point on HSE06's orbitals, in the DFT code, 2 runs (127 atoms): 7,016 to 8,215 s each on 60 vCPUs (Intel Xeon)."]}